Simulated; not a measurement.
{"step": "C2H5* → C2H4* + H*", "face": "Ni(111)", "about": "Part of a network of reactions for the thermal atomic layer deposition of Ni on itself. The slab was cut from the crystal at rev-vdW-DF2's lattice (a = 3.497 Å), and is 6.1 Å thick, with its lowest 50% of atoms held. It's a magnet in rev-vdW-DF2, with up to 0.7 μB on an atom, and the learned potentials that proposed its structures take no spin. In rev-vdW-DF2's tests of this slab with Cl, CO and an adatom, a finer k-mesh than the energies' moved an energy of adsorption by up to 0.01 eV (0.8%), a wider cell (where the site was the same) by 0.007 eV (0.4%), and more held layers by 0.01 eV (0.6%), where the percentages are of those energies' mean size. r²SCAN+rVV10 makes the clean slab a stronger magnet than rev-vdW-DF2 does (0.81 μB an atom against 0.65), and can stand apart on it: counted from CH₄ and H₂, it puts a C atom 0.48 eV higher, against at most 0.13 on the pure metals without spin.", "method": "Plane-wave PAW DFT in our DFT code. rev-vdW-DF2 made the structures and vibrations, from starts that learned potentials proposed, and r²SCAN+rVV10, optB88-vdW and RPBE are single points on those structures. optB88-vdW is close kin to rev-vdW-DF2, so their agreement shows little, and RPBE has no dispersion, so it binds large fragments too weakly. A star marks what is adsorbed. Each fragment is alone in its cell on a clean face, where a film that grows is crowded and rough. Energies are electronic, with no zero-point energy unless they say so. The slab is Ni64, with its lowest 32 atoms held, in a cell of 0.85 nm² by 22.5 Å, with a dipole correction. Its k-mesh is 2×2 shifted for structures and 3×3 shifted for energies, which are extrapolated from a Gaussian smearing of 0.2 eV. Each energy had a search for lower electronic states. rev-vdW-DF2's also tested for a magnet, and the other methods have spin only where it found one. Wavenumbers are with the slab held still, so by the reduced mass the stretch of a bond to one of its atoms is too low, by up to about half where that atom is much the lighter. Reactants and products are each at their lowest found, and apart, from runs that aren't among those timed here. Atoms count as bonded within 1.22 times the sum of their covalent radii plus 0.1 Å, and hollows of different stacking aren't told apart.", "search": "The learned potential PET-MAD began 18 scans and 40 guesses with the bonds half made, and refined the lowest, which it also tried at 24 other places. Another learned potential climbed from 32 copies of the lowest tops. DFT tried 2 of the lowest paths, and a lower one may exist. Moves between sites and conformers are taken to be faster than the step. One calculator jumped between all these structures, which is the likely cause of any warning on its trajectory's energy.", "known_errors": ["Against 15 barriers of small molecules on Ru, Rh, Ir and NiAl, derived from measurements (three are those of functionals that match molecular beams, one of them RPBE), the mean absolute error was 0.41 eV (46% of the mean size) in rev-vdW-DF2, 0.50 (55%) in r²SCAN+rVV10, 0.35 (39%) in optB88-vdW and 0.16 (18%) in RPBE. On average rev-vdW-DF2 put the 7 from the gas 0.56 eV (77%) too low, the 5 splittings on the surface 0.29 eV (31%) too low and the 3 recombinations 0.28 eV (22%) too high. In rev-vdW-DF2, 29 differences between them of over 0.2 eV (0.87 on average) were 58% off, and 86% had the right sign. So rev-vdW-DF2 missed our pass mark (0.2 eV and 25%, with differences under 50% off and 85% right in sign). RPBE met it. Trends between faces are barely tested. No measured case had a halogen, a precursor or a large ligand, or was on Mo or a silicide.", "A random 162 steps were searched again on PET-MAD alone, about three times as hard and from another seed. In rev-vdW-DF2 its top was over 0.1 eV lower (about 14% of a typical barrier) in 24, and that much higher in 11. Only 10 of the lower ones were converged saddles that lead to the products, and those were at most 0.5 eV lower.", "As a test of the program alone, VASP made r²SCAN+rVV10 single points on the same structures for 1099 steps of smaller fragments without spin. Its barriers differed from our DFT code's by a mean 0.004 eV (0.6% of their mean size), and by at most 0.03."], "outcome": "The top is a saddle that was converged on DFT's forces, with a negative curvature along its mode. DFT relaxations from its two sides gave the structures before and after it. Those could stop at 0.05 eV/Å, so either may be a shelf and no true minimum.", "top_above_the_reactants_eV": {"rev-vdW-DF2": 0.23, "r²SCAN+rVV10": 0.29, "optB88-vdW": 0.31, "RPBE": 0.4, "range": "0.17 eV, 55% of their mean size (0.08 eV without RPBE)"}, "reaction_energy_eV": {"rev-vdW-DF2": -0.36, "r²SCAN+rVV10": -0.33, "optB88-vdW": -0.3, "RPBE": -0.17, "range": "0.19 eV, 66% of their mean size (0.06 eV without RPBE)", "signs": "agree"}, "rates": {"about": "By transition-state theory, at kT/h over the highest in free energy of the top and the two sides, with no tunnelling, diffusion or count of equivalent paths. Where two fragments meet, a constant is per site, and is to be multiplied by both coverages. The adsorbate's atoms vibrate harmonically on a rigid slab, with imaginary modes and those under 50 cm⁻¹ raised to that, which understates the entropy of what is loosely bound.", "°C": [200, 300, 400], "forward": {"rev-vdW-DF2_zero_point_change_to_the_top_eV": -0.13, "rev-vdW-DF2_prefactor_over_the_top_at_300_°C_per_s": "2.7e+12", "log10_rate_constant_per_s": {"rev-vdW-DF2": [11.4, 11.6, 11.8], "r²SCAN+rVV10": [10.7, 11.0, 11.3], "optB88-vdW": [10.4, 10.8, 11.1], "RPBE": [9.6, 10.1, 10.5], "range": [1.8, 1.5, 1.3], "range_without_RPBE": [1.0, 0.8, 0.7]}}, "backward": {"rev-vdW-DF2_zero_point_change_to_the_top_eV": -0.02, "rev-vdW-DF2_prefactor_over_the_top_at_300_°C_per_s": "8.5e+12", "log10_rate_constant_per_s": {"rev-vdW-DF2": [6.9, 8.0, 8.8], "r²SCAN+rVV10": [6.5, 7.7, 8.5], "optB88-vdW": [6.5, 7.7, 8.5], "RPBE": [7.1, 8.2, 8.9], "range": [0.6, 0.5, 0.4], "range_without_RPBE": [0.4, 0.3, 0.3]}}}, "in_rev-vdW-DF2": {"apart": {"C2H5*": "C to 3 Ni", "C2H4*": "C to 1 Ni; C to 3 Ni", "H*": "H to 3 Ni"}, "along_the_path": {"before": {"eV_against_the_top_on_the_structures_mesh": -0.19, "parting_C4–H7_Å": 1.14, "bonded": "C to 3 Ni"}, "top": {"eV_against_the_top_on_the_structures_mesh": 0.0, "parting_C4–H7_Å": 1.47, "bonded": "C to 3 Ni; C to 1 Ni; H to 1 Ni"}, "after": {"eV_against_the_top_on_the_structures_mesh": -0.4, "parting_C4–H7_Å": 2.3, "bonded": "C to 3 Ni; C to 1 Ni; H to 3 Ni"}}, "at_the_top": {"bonds_to_the_slab_Å": {"C1–Ni(s)": [2.1, 2.16, 2.16], "C4–Ni(s)": [2.05], "H7–Ni(s)": [1.58]}, "own_bonds_Å": {"C1–H2": 1.12, "C1–H3": 1.12, "C1–C4": 1.48, "C4–H5": 1.09, "C4–H6": 1.09}, "bader_charge_e": -0.25, "bader_charges_e": {"C1": -0.28, "H2": 0.04, "H3": 0.04, "C4": -0.1, "H5": 0.05, "H6": 0.05, "H7": -0.05}, "work_function_eV": {"clean": 5.33, "with_it": 4.51}, "d_band_centre_of_the_bonded_atoms_when_clean_eV": -1.46, "moment_of_the_cell_μB": {"clean": 41.45, "with_it": 40.52}, "largest_move_of_a_slab_atom_Å": 0.14, "wavenumbers_cm-1": "891i 118 154 224 315 328 478 605 861 994 1005 1055 1106 1184 1288 1406 1631 2692 2740 2992 3067", "structure_Å": "C1 0.00 0.00 1.66; H2 0.05 -1.08 1.97; H3 0.96 0.49 1.96; C4 -1.20 0.69 2.19; H5 -1.00 1.63 2.71; H6 -1.92 0.06 2.71; H7 -2.20 1.28 1.29; Ni(s) 1.25 0.72 0.05; Ni(s) 0.00 -1.44 0.05; Ni(s) -1.26 0.73 0.14"}}, "run_times": ["a search for a fragment's poses with the learned potential PET-MAD (71 atoms): 224 s on 16 vCPUs (Intel Xeon).", "a search for a step's saddles with the learned potential PET-MAD (71 atoms): 740 s on 16 vCPUs (Intel Xeon).", "rev-vdW-DF2 search for a saddle and its ends in our DFT code, with the learned potential PET-MAD choosing the steps (71 atoms): 1,034 s on 16 vCPUs (AMD EPYC).", "rev-vdW-DF2 relaxation of a slab in our DFT code (64 atoms): 78 s on 16 vCPUs (AMD EPYC).", "rev-vdW-DF2 single point on a slab in our DFT code, with a search for lower electronic states, 3 runs (64 to 71 atoms): 129 to 168 s each on 16 vCPUs (AMD EPYC, Intel Xeon).", "r²SCAN+rVV10 single point on a slab in our DFT code, with a search for lower electronic states, 2 runs (64 to 71 atoms): 550 to 596 s each on 16 vCPUs (AMD EPYC, Intel Xeon).", "optB88-vdW single point on a slab in our DFT code, with a search for lower electronic states, 2 runs (64 to 71 atoms): 158 to 216 s each on 16 vCPUs (AMD EPYC, Intel Xeon).", "RPBE single point on a slab in our DFT code, with a search for lower electronic states, 2 runs (64 to 71 atoms): 233 to 316 s each on 16 vCPUs (Intel Xeon).", "searches for saddles and their ends with a learned potential, and not DFT (71 atoms): 21 s on one shared H100.", "rev-vdW-DF2 force constants of an adsorbate by finite differences in our DFT code, 2 runs (71 atoms): 411 to 443 s each on 16 vCPUs (AMD EPYC)."]}